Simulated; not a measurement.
{"formula": "BaPr2In2O7", "space_group": "P4_2/mnm", "property": "effective masses", "method": {"name": "r²SCAN without spin–orbit coupling or phonons, as the bare bands' conductivity masses, averaged over each edge's carriers at 300 K", "program": "Our DFT code and BoltzTraP2 26.3.1", "known_error": "We have no test with 4f electrons in the core, and in our tests against HSE06 with spin–orbit coupling, r²SCAN's mean masses were 8% off for the electrons of 12 semiconductors and 13% off for the holes of nine, which were mostly too light."}, "notes": ["A carrier's mass is the harmonic mean over directions.", "The distance to the next band is the least at one k-point, among the states within 0.1 eV of the edge.", "Spin–orbit coupling on its heavy atoms can change the masses markedly.", "Real 4f levels, which are left out, can lie within the gap, and then take the place of a band edge.", "Values are capped at 50 mₑ. A heavier mass is only rough, and the interpolation's noise can make it far too light.", "The remaining notes are on the crystal's structure and ground state.", "Pr is calculated as trivalent, with its 4f electrons held in the core, so their moment and levels are left out. Its PAW file is pslibrary's, regenerated with an added f projector that was set by agreement with VASP.", "Pr's filled 4f level can really lie above the anions' bands, and narrow the gap greatly.", "The gap in r²SCAN is usually too narrow, unless a real 4f level lies inside it."], "values": {"electron_mass_mₑ": 0.38, "electron_masses_by_direction_mₑ": {"in the ab plane": 0.35, "along c": 0.5}, "electron_density_of_states_mass_mₑ": 0.38, "effective_density_of_conduction_states_at_300_K_per_cm3": 5.9e+18, "conduction_bottom_at": "Γ", "distance_to_the_next_conduction_band_eV": 0.18, "hole_mass_mₑ": 0.99, "hole_masses_by_direction_mₑ": {"in the ab plane": 0.66, "along c": "over 50"}, "hole_density_of_states_mass_mₑ": 2.6, "effective_density_of_valence_states_at_300_K_per_cm3": 1e+20, "valence_top_at": "Γ", "distance_to_the_next_valence_band_eV": 0.0}, "structure": {"cell": {"a": 5.926, "c": 20.67}, "sites": [["Ba", "4f", 0.241, 0.241, 0], ["Pr", "8j", 0.2237, 0.2237, 0.1847], ["In", "8j", 0.2417, 0.2417, 0.398], ["O", "4e", 0, 0, 0.0913], ["O", "4e", 0, 0, 0.366], ["O", "4g", 0.2971, 0.7029, 0], ["O", "8h", 0, 0.5, 0.1153], ["O", "8j", 0.3165, 0.3165, 0.2898]], "relaxed_in": "r²SCAN", "starting_structure": "a calculated one from the Materials Project"}, "ground_state": {"method": "r²SCAN", "program": "our DFT code", "energy_above_hull_meV_per_atom": 0, "magnetic_order_without_4f_moments": "none"}, "notes_on_the_results": {"notes": ["Holes, whose edge lies at Γ: 0.66 mₑ in the ab plane and over 7700 along c, with a harmonic mean of 0.99. Their density-of-states mass, with all bands and valleys, is 2.58 mₑ. Two bands meet at the edge, to within 5 meV."]}, "run_times": {"this_property": ["Our DFT code, r²SCAN single point with band energies, 6 runs (48 atoms, 16 k-points): from 17 s (bands at 16 k-points) to 99 s (bands at 320 k-points) on 16 vCPUs (AMD EPYC), summing to 5.3 min.", "Our DFT code, r²SCAN single point with band energies (48 atoms, 16 k-points, bands at 1 k-point): 24 s on 4 vCPUs (AMD EPYC).", "BoltzTraP2, band interpolation and Boltzmann transport (48 atoms, 11 bands, 140 irreducible k-points): 5 s on 4 vCPUs (AMD EPYC).", "Together these used 87 vCPU-minutes."]}}